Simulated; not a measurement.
{"formula": "ZnBeTe2", "space_group": "Pmn2_1", "property": "point defect", "of": {"defect": "F on Te's site", "site": ["Te", "2a", 0, 0.1013, 0.3837]}, "method": {"name": "HSE06 supercell at one k-point, with the atoms held where r²SCAN+rVV10 left them after a search in PBEsol, and corrected for its size", "program": "VASP 6.6.1, with our DFT code for the band gap and the permittivities, and pydefect 0.10.1 for the correction"}, "notes": ["Charges from +1 to −3 were calculated, in a supercell of 48 atoms whose images lie 9.9 Å apart. There, at one mean-value k-point, away from Γ, VASP relaxed 21 defect structures with PBEsol, and then, with r²SCAN+rVV10, the best at each charge that the defect held. A relaxation stops, often at its first step in the second functional, once it is predicted to gain under 4 meV more in the first or 8 meV in the second, and that gain is counted. One that runs out of steps may have up to 50 meV left. The size correction (after Kumagai and Oba) uses a static permittivity of 9.0 to 9.3 by axis. Of two sites it is on the one that is lowest at a charge of +1, by 0.24 eV in PBEsol. Its other charges were started only there, and on another site its levels may differ.", "Only the nearest neighbours are listed, so longer bonds may be left out.", "The remaining notes are on the crystal's structure and ground state.", "The gap in r²SCAN+rVV10 is typically 20 to 30% too narrow, by our tests.", "With spin–orbit coupling a gap in r²SCAN+rVV10 is usually too narrow, so it needn't be nearer the real one than the gap without."], "caution": "Some of these results are doubtful; see the notes after them.", "structure": {"cell": {"a": 4.121, "b": 7.19, "c": 6.796}, "sites": [["Zn", "2a", 0, 0.0901, 0], ["Be", "2a", 0, 0.4222, 0.4972], ["Te", "2a", 0, 0.1013, 0.3837], ["Te", "2a", 0, 0.4316, 0.8623]], "relaxed_in": "r²SCAN+rVV10", "starting_structure": "a calculated one from the Alexandria database"}, "values": {"host_band_gap_eV": 2.57, "stable_charges": [1, -1, -2], "transition_levels": [{"charges": "+1/-1", "above_valence_band_eV": 1.11, "below_conduction_band_eV": 1.46}, {"charges": "-1/-2", "above_valence_band_eV": 2.41, "below_conduction_band_eV": 0.17}]}, "ground_state": {"method": "r²SCAN+rVV10", "program": "our DFT code", "energy_above_hull_meV_per_atom": 24, "magnetic_order": "none"}, "notes_on_the_results": {"notes": ["VASP then ran HSE06 on five of the defect's structures and on the perfect cell, with the atoms held. Those are the states that were stable in r²SCAN or might become so, and the hybrid hasn't tested any other charge. The valence-band top is the perfect cell's highest level, moved by r²SCAN's step from its k-point to the true top, and the gap of 2.6 eV is HSE06's by our DFT code. These values leave out spin–orbit coupling, which narrows the ground state's gap by 0.25 eV.", "As the Fermi level rises through the gap, the defect's charge goes from +1 to −1, then −2. (+1/−1) lies 1.11 eV above the valence-band top and 1.46 eV below the conduction-band bottom. It takes more than one electron at once (negative U), and there the charge 0 lies 0.43 eV higher. (−1/−2) lies 2.41 eV above the valence-band top and 0.17 eV below the conduction-band bottom.", "Counting from the valence-band top, the study from r²SCAN+rVV10's energies, in the same gap, has (+1/−1) at 0.94 eV; (−1/−2) at 2.28 eV; (−2/−3) at 2.50 eV.", "At a charge of +1, it has 1 Be at 1.46 Å, where Te had 1 Be at 2.43 Å and 3 Zn at 2.60 Å (of which 3 Zn are now 3.12 to 3.33 Å away), and lies 0.7 Å off the site. At a charge of −1, it has 1 Be at 1.47 Å and 2 Zn at 2.56 to 2.80 Å, where Te had 1 Be at 2.43 Å and 3 Zn at 2.60 Å (of which 1 Zn is now 2.81 Å away), and lies 1.0 Å off the site, and one Zn atom has moved 1.5 Å towards the defect's site. At a charge of −2, with one unpaired electron and 57% of the atoms' spin on three Zn, it has 1 Be at 1.46 Å and 1 Zn at 2.40 Å, where Te had 1 Be at 2.43 Å and 3 Zn at 2.60 Å (of which 2 Zn are now 2.95 Å away), and lies 1.0 Å off the site, and one Zn atom has moved 1.7 Å towards the defect's site.", "That near the conduction-band bottom, and at so high a charge, (−1/−2) may not lie in the gap at all, given the error of the correction for the cell's size.", "HSE06 often makes so wide a gap too narrow, by a few tenths of an eV or, in the widest, by over 2 eV, so levels may lie further from one edge or both than is given, and one just inside the true gap may be missed."], "on_the_method": {"known_error": "Twenty donors' levels were 0.13 eV from measured ones on average, but the eight deeper than 0.1 eV were 0.3 off and the worst 1.2."}}, "run_times": {"this_property": ["Our DFT code, r²SCAN single point, 2 runs (8 atoms): 4 s (54 k-points) and 10 s (180 k-points) on 4 vCPUs (AMD EPYC).", "Our DFT code, r²SCAN single point with band energies, 4 runs (8 atoms, 54 k-points): from 6 s (bands at 7 k-points) to 14 s (bands at 78 k-points) on 4 vCPUs (AMD EPYC), summing to 34 s.", "Our DFT code, HSE06 single point with band energies (8 atoms, 54 k-points, bands at 3 k-points): 48 s on 16 vCPUs (AMD EPYC).", "Our DFT code, r²SCAN single point with band energies (8 atoms, 108 k-points, bands at 4 k-points): 16 s on 4 vCPUs (AMD EPYC).", "Our DFT code, r²SCAN DFPT Γ-point phonons, permittivity and Born charges with their ground state (8 atoms, 72 k-points, further k-points of its own for the field's response): 38 s on 16 vCPUs (AMD EPYC).", "pydefect, finite-size charge corrections, 26 runs: 2 to 4 s each on 4 vCPUs, summing to 57 s.", "Its runs, timed or not, include those on the perfect crystal, and the semilocal search for the defect's structures."]}}